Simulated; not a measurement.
{"formula": "LaAs", "space_group": "Fm-3m", "property": "plasma frequency and Fermi velocity", "method": {"name": "r²SCAN+rVV10", "program": "The DFT code and BoltzTraP2 26.3.1", "known_error": "In our tests on 28 metals, its plasma frequencies missed the measured ones by 13% in the median and were mostly too high, most of all in the magnets Fe and FeSn, at 1.7 and 2.6 times the measured."}, "notes": ["BoltzTraP2 interpolated the bands from 1903 irreducible k-points. The sums over the Fermi surface are at 300 K, without spin–orbit coupling. The plasma frequency is Drude's, unscreened. All electrons are taken to have one mean free path λ, which isn't calculated. Correlations that make electrons heavier are left out."], "caution": "Some of these results are doubtful; see the notes after them.", "values": {"plasma_frequency_eV": 0.31, "rms_fermi_velocity_1e5_m_per_s": 2.77, "resistivity_times_mean_free_path_1e-16_ohm_m2": null}, "structure": {"cell": {"a": 6.176}, "sites": [["La", "4a", 0, 0, 0], ["As", "4b", 0.5, 0.5, 0.5]], "relaxed_in": "r²SCAN+rVV10", "starting_structure": "a measured one from the Crystallography Open Database"}, "ground_state": {"method": "r²SCAN+rVV10", "program": "dft", "energy_above_hull_meV_per_atom": 0, "magnetic_order": "none"}, "notes_on_the_results": {"notes": ["The resistivity times λ is 1600 × 10⁻¹⁶ Ω m² in all directions. A product of over 999 isn't given as a value, since it is only rough, and the k-mesh's noise can make it far too low.", "In this method it has few carriers, whose number rests on a slight overlap of the bands, so these figures are only rough.", "The remaining notes are on the crystal's structure and ground state.", "The ground state's bands, in r²SCAN+rVV10, touch or overlap only slightly, and that functional can close a real gap."]}, "run_times": {"this_property": ["r²SCAN+rVV10 single point with band energies, 8 runs (2 atoms, 9×9×9 k-mesh): from 3 s (bands at 120 k-points) to 10 s (bands at 320 k-points) on 4 vCPUs, summing to 45 s.", "r²SCAN+rVV10 single point with band energies (2 atoms, 9×9×9 k-mesh, bands at 1,903 k-points): 4 s on 16 vCPUs (AMD EPYC).", "BoltzTraP2, band interpolation and Boltzmann transport, 5 runs (2 atoms, 4 bands): from 4 s (56 irreducible k-points) to 45 s (1,903 irreducible k-points) on 4 vCPUs, summing to 69 s.", "Together these used 8.7 vCPU-minutes."]}}